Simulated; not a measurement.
{"formula": "Ca2NbVO6", "space_group": "P-1", "property": "magnetic ordering temperature, exchange couplings and magnons", "method": {"name": "r²SCAN linear response, with a classical Monte Carlo", "program": "The DFT code and UppASD 6.0.2"}, "notes": ["The spins are turned slightly, with all the electrons free to relax, and the energy is mapped on E = −Σ J e·e over pairs of unit vectors, so a positive J favours parallel spins.", "The magnons are from linear spin-wave theory without anisotropy.", "The response leaves out the U with which the crystal was relaxed.", "The Curie–Weiss temperature is much rougher than an ordering temperature, and can have the wrong sign where couplings compete.", "A coupling's neighbours are the number of such pairs that an atom of its first site has, on average.", "With the same couplings, quantum spins S would have mean-field and Curie–Weiss temperatures (S + 1)/S times as large as these classical ones.", "The remaining notes are on the crystal's structure and ground state.", "In our tests on oxides, the gap in r²SCAN with a U missed measured ones by 0.5 eV on average, and was about as often too wide as too narrow.", "r²SCAN+U can choose the wrong magnetic order, or give one to a crystal that really has none.", "With a U, an order of the d orbitals can distort a crystal far more than it really does."], "caution": "Some of these results are doubtful; see the notes after them.", "values": {"neel_temperature_K": 90, "mean_field_temperature_K": 120, "curie_weiss_temperature_K": -131, "model_keeps_the_order": true, "magnon_bandwidth_meV": 36, "fastest_magnon_speed_km_per_s": 19, "slowest_magnon_speed_km_per_s": 13, "mean_spins_with_what_they_induce_μB": {"V": 1.93}, "chief_couplings": [{"pair": "V–V", "distance_Å": 5.44, "neighbours": 2, "spins": "parallel", "J_meV": 0.47}, {"pair": "V–V", "distance_Å": 5.44, "neighbours": 2, "spins": "parallel", "J_meV": 0.21}, {"pair": "V–V", "distance_Å": 5.52, "neighbours": 2, "spins": "opposed", "J_meV": -5.15}, {"pair": "V–V", "distance_Å": 5.52, "neighbours": 6, "spins": "opposed", "J_meV": -3.67}, {"pair": "V–V", "distance_Å": 7.72, "neighbours": 2, "spins": "parallel", "J_meV": -0.63}, {"pair": "V–V", "distance_Å": 7.9, "neighbours": 2, "spins": "parallel", "J_meV": -0.49}]}, "structure": {"cell": {"a": 5.442, "b": 5.448, "c": 5.505, "alpha": 119.5, "beta": 119.34, "gamma": 90.31}, "sites": [["Ca", "2i", 0.2529, 0.733, 0.4871], ["Nb", "1a", 0, 0, 0], ["V", "1e", 0.5, 0.5, 0], ["O", "2i", 0.1954, 0.6938, 0.0004], ["O", "2i", 0.2606, 0.1562, 0.9167], ["O", "2i", 0.2939, 0.2917, 0.4913]], "relaxed_in": "r²SCAN+U (U = 1 eV on V)", "starting_structure": "a calculated one from the Alexandria database"}, "ground_state": {"method": "r²SCAN+U", "program": "dft", "energy_above_hull_meV_per_atom": 17, "magnetic_order": "antiferromagnetic"}, "notes_on_the_results": {"notes": ["In this calculation it is an insulator, with a gap of 0.17 eV. That is judged on a k-mesh, between whose points so narrow a gap may close.", "All of one atom's couplings add up to: V +31.1 meV. In such a sum each counts as positive where it favours this order. The model fades them out between 7 and 14 Å, and each sum is of the faded ones, though the chief couplings are given whole. In the model, parallel spins lie 32 meV per spin above this order, with the structure held.", "In the model this order is stable against every small turn, so no spiral, canting or other order lies lower.", "The response is on a k-mesh of 108 points, with a smearing of 0.05 eV. The DFT code warned that this smearing is too wide for a gap on that mesh, so the couplings may be far from those at 0 K.", "The remaining notes are on the crystal's structure and ground state.", "The crystal's relaxation began in space group C2/m with 10 atoms in the primitive cell, and didn't keep that symmetry.", "The crystal lies 17 meV per atom above another structure of this formula, one from Alexandria in space group P2_1/c."]}, "run_times": {"this_property": ["r²SCAN single point (20 atoms, 64 k-points, spin-polarised, light settings): 15 s on 16 vCPUs (AMD EPYC).", "r²SCAN single point with exchange couplings (20 atoms, 108 k-points, spin-polarised): 4.4 min on 16 vCPUs (Intel Xeon).", "UppASD, classical Heisenberg Monte Carlo temperature scan with the model's ground state and spin waves (2 spins and 86 couplings per cell, supercells of some thousands of spins): 73 s on 2 vCPUs (AMD EPYC).", "Together these used 77 vCPU-minutes."]}}